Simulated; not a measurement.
{"fragment": "CH3OH", "formula": "CH4O", "face": "Ni(111)", "about": "Part of a network of reactions for the thermal atomic layer deposition of Ni on itself. The slab was cut from the crystal at rev-vdW-DF2's lattice (a = 3.497 Å), and is 6.1 Å thick, with its lowest 50% of atoms held. It's a magnet in rev-vdW-DF2, with up to 0.7 μB on an atom, and the learned potentials that proposed its structures take no spin. In rev-vdW-DF2's tests of this slab with Cl, CO and an adatom, a finer k-mesh than the energies' moved an energy of adsorption by up to 0.01 eV (0.8%), a wider cell (where the site was the same) by 0.007 eV (0.4%), and more held layers by 0.01 eV (0.6%), where the percentages are of those energies' mean size. r²SCAN+rVV10 makes the clean slab a stronger magnet than rev-vdW-DF2 does (0.81 μB an atom against 0.65), and can stand apart on it: counted from CH₄ and H₂, it puts a C atom 0.48 eV higher, against at most 0.13 on the pure metals without spin.", "method": "Plane-wave PAW DFT. rev-vdW-DF2 made the structures and vibrations, from starts that learned potentials proposed, and r²SCAN+rVV10, optB88-vdW and RPBE are single points on those structures. optB88-vdW is close kin to rev-vdW-DF2, so their agreement shows little, and RPBE has no dispersion, so it binds large fragments too weakly. A star marks what is adsorbed. Each fragment is alone in its cell on a clean face, where a film that grows is crowded and rough. Energies are electronic, with no zero-point energy unless they say so. The slab is Ni64, with its lowest 32 atoms held, in a cell of 0.85 nm² by 22.5 Å, with a dipole correction. Its k-mesh is 2×2 shifted for structures and 3×3 shifted for energies, which are extrapolated from a Gaussian smearing of 0.2 eV. Each energy had a search for lower electronic states. rev-vdW-DF2's also tested for a magnet, and the other methods have spin only where it found one. Free molecules and solids were relaxed in rev-vdW-DF2 too, in cells and meshes of their own, and each method has one cutoff for them and the slab. Atoms count as bonded within 1.22 times the sum of their covalent radii plus 0.1 Å, and hollows of different stacking aren't told apart. Wavenumbers are with the slab held still, so by the reduced mass the stretch of a bond to one of its atoms is too low, by up to about half where that atom is much the lighter.", "search": "The learned potential PET-MAD relaxed 40 starts, which were made by docking it at random sites. It then tried 16 changes to the lowest. Another learned potential relaxed 96 more starts. DFT relaxed 3 of the proposed structures.", "known_errors": ["Against 9 binding energies of H, O and small molecules on Ru, Rh and Ir, derived from measurements, the mean absolute error was 0.33 eV (29% of the mean size) in rev-vdW-DF2, 0.49 (43%) in r²SCAN+rVV10, 0.33 (29%) in optB88-vdW and 0.29 (25%) in RPBE. In rev-vdW-DF2, all of them were too strong. RPBE's error is mostly that of NH₃ and two alkanes, which it binds too weakly or not at all. In rev-vdW-DF2, 7 differences between them of over 0.2 eV (0.61 on average) were 25% off, and 100% had the right sign. So rev-vdW-DF2 missed our pass mark (0.2 eV and 25%, with differences under 50% off and 85% right in sign). Trends between faces are barely tested. No measured case had a halogen, a precursor or a large ligand, or was on Mo or a compound.", "A random 75 early fragments were searched again, about three times as hard and from another seed. In rev-vdW-DF2 that found a state over 0.1 eV lower (3% of a mean formation energy) in 6 of them, by at most 0.8 eV. The larger ones among them had had about 50 to 65 starts on PET-MAD, where later ones have 112."], "adsorption_energy_eV": {"reaction": "CH3OH(g) → CH3OH*", "rev-vdW-DF2": -0.58, "r²SCAN+rVV10": -0.75, "optB88-vdW": -0.63, "RPBE": 0.0, "range": "0.75 eV, 153% of their mean size (0.17 eV without RPBE)", "signs": "too near zero to tell"}, "formation_energy_eV": {"reaction": "CH4(g) + H2O(g) → CH3OH* + H2(g)", "rev-vdW-DF2": 0.6, "r²SCAN+rVV10": 0.53, "optB88-vdW": 0.52, "RPBE": 1.29, "range": "0.77 eV, 105% of their mean size (0.08 eV without RPBE)", "signs": "agree"}, "desorption": {"about": "Whole, by detailed balance with an ideal gas, assuming that every collision sticks with no barrier, on 15 sites a nm². It may react sooner. The adsorbate's atoms vibrate harmonically on a rigid slab, with imaginary modes and those under 50 cm⁻¹ raised to that, which understates the entropy of what is loosely bound.", "°C": [200, 300, 400], "rev-vdW-DF2_zero_point_change_on_adsorbing_eV": 0.04, "free_energy_of_adsorption_at_10_Pa_eV": {"rev-vdW-DF2": [0.59, 0.82, 1.04], "r²SCAN+rVV10": [0.42, 0.65, 0.87], "optB88-vdW": [0.53, 0.76, 0.99]}, "log10_rate_constant_per_s": {"rev-vdW-DF2": [10.4, 11.3, 11.9], "r²SCAN+rVV10": [8.6, 9.8, 10.6], "optB88-vdW": [9.8, 10.8, 11.5], "range": [1.8, 1.5, 1.3]}, "unbound_at_this_structure_or_too_weakly_bound_for_a_rate_in": ["RPBE"]}, "in_rev-vdW-DF2": {"bonded": "O to 1 Ni", "bonds_to_the_slab_Å": {"O5–Ni(s)": [2.1]}, "own_bonds_Å": {"C1–H2": 1.1, "C1–H3": 1.1, "C1–H4": 1.1, "C1–O5": 1.45, "O5–H6": 0.98}, "bader_charge_e": 0.02, "bader_charges_e": {"C1": 0.44, "H2": 0.02, "H3": 0.04, "H4": 0.02, "O5": -1.06, "H6": 0.56}, "work_function_eV": {"clean": 5.33, "with_it": 4.4}, "d_band_centre_of_the_bonded_atoms_when_clean_eV": -1.46, "moment_of_the_cell_μB": {"clean": 41.45, "with_it": 41.37}, "largest_move_of_a_slab_atom_Å": 0.13, "wavenumbers_cm-1": "47 72 78 157 169 243 461 953 1038 1126 1297 1410 1431 1439 2926 3003 3041 3556", "structure_Å": "C1 0.00 0.00 3.06; H2 -0.04 -0.31 4.12; H3 0.95 0.50 2.85; H4 -0.83 0.68 2.82; O5 -0.04 -1.18 2.22; H6 -0.87 -1.66 2.38; Ni(s) 0.01 -1.04 0.13"}, "run_times": ["a search for a fragment's poses with the learned potential PET-MAD (70 atoms): 175 s on 16 vCPUs (Intel Xeon).", "relaxations with a learned potential, and not DFT (70 atoms): 7 s on one shared H100.", "rev-vdW-DF2 relaxation of a slab, 4 runs (64 to 70 atoms): 78 to 371 s each on 16 vCPUs (AMD EPYC, Intel Xeon).", "rev-vdW-DF2 single point on a slab, with a search for lower electronic states, 3 runs (64 to 70 atoms): 145 to 410 s each on 16 vCPUs (AMD EPYC, Intel Xeon).", "r²SCAN+rVV10 single point on a slab, with a search for lower electronic states, 2 runs (64 to 70 atoms): 550 to 582 s each on 16 vCPUs (Intel Xeon).", "optB88-vdW single point on a slab, with a search for lower electronic states, 2 runs (64 to 70 atoms): 158 to 471 s each on 16 vCPUs (AMD EPYC, Intel Xeon).", "RPBE single point on a slab, with a search for lower electronic states, 2 runs (64 to 70 atoms): 263 to 316 s each on 16 vCPUs (Intel Xeon).", "rev-vdW-DF2 force constants of an adsorbate by finite differences in the DFT code (70 atoms): 972 s on 16 vCPUs (Intel Xeon)."]}